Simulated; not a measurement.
{"formula": "Sr2Pd4In3Ga", "space_group": "P-4m2", "property": "orbital make-up of the electronic states", "method": {"name": "r²SCAN, with Löwdin's projections of the states", "program": "our DFT code", "known_error": "In our tests on 61 crystals, our DFT code and VASP agreed within 0.05 eV on a centre and 1 point on a share nine times in ten, but another choice of orbitals often changes a share by 10 to 60% of itself, and typically moves a centre by 0.1 eV, or by 0.3 for an early metal's d and 0.7 for a metal's p."}, "notes": ["Our DFT code projects the states on free atoms' orbitals, made orthogonal by Löwdin's method, and our own script averages over energy, so counts and shares are approximate.", "A shell's centre is the mean energy of the middle 80% of its filled states, over all its element's atoms, and its marks are the means around their 10% and 90% points. Its count includes its share of the bonds, so a formally empty shell has one too.", "Energies are from the Fermi level, and states are counted down to −12 eV, or −17 for In 5s, In 5p, Ga 4s and Ga 4p. A shell may have gaps between its marks, so its centre is a mean and needn't be a level. Weight in a distant band can pull a mark far out, and the centre too.", "Densities of states are of both spins, and are converged to about 5%, except beside narrow peaks and in dips. Those at the Fermi level are averaged over about 0.1 eV, so beside a steep edge they take in its tail.", "The rest of the states lies in shells that aren't named, such as most elements' outer s, or in no orbital, as between the atoms. Most metals' empty p shells aren't projected on, so their neighbours' counts and shares take in part of that weight.", "The empty d shell of Sr is projected on for the shares, and not for the counts.", "The d shell of Sr is wide enough to take in part of the neighbours' states, so its weight at the Fermi level can be too high.", "These states are calculated without spin–orbit coupling, which would split In 5p."], "structure": {"cell": {"a": 4.726, "c": 10.173}, "sites": [["Sr", "2g", 0, 0.5, 0.2432], ["Pd", "1a", 0, 0, 0], ["Pd", "1b", 0.5, 0.5, 0], ["Pd", "2g", 0, 0.5, 0.6146], ["In", "1c", 0.5, 0.5, 0.5], ["In", "2g", 0, 0.5, 0.8756], ["Ga", "1d", 0, 0, 0.5]], "relaxed_in": "r²SCAN", "starting_structure": "a calculated one from the Alexandria database"}, "values": {"filled_shells": {"Pd 4d": {"electrons_per_atom": 9.4, "centre_eV": -3.1, "lower_mark_eV": -4.2, "upper_mark_eV": -2.1}, "In 5s": {"electrons_per_atom": 1.3, "centre_eV": -5.73, "lower_mark_eV": -7.4, "upper_mark_eV": -1.5}, "In 5p": {"electrons_per_atom": 2.2, "centre_eV": -2.46, "lower_mark_eV": -4.9, "upper_mark_eV": -0.3}, "Ga 4s": {"electrons_per_atom": 1.4, "centre_eV": -6.14, "lower_mark_eV": -8.0, "upper_mark_eV": -1.5}, "Ga 4p": {"electrons_per_atom": 2.2, "centre_eV": -2.54, "lower_mark_eV": -5.7, "upper_mark_eV": -0.3}}, "states_at_the_fermi_level_per_eV_per_atom": 0.47, "mean_states_per_eV_per_atom_in_ranges_from_the_fermi_level": {"−1.5 to 0 eV": 0.4, "−0.3 to 0 eV": 0.48, "0 to 0.3 eV": 0.46, "0 to 1.5 eV": 0.46}, "shares_at_the_fermi_level_percent": {"In 5p": 36, "Sr 4d": 19, "Pd 4d": 18, "Ga 4p": 13, "In 5s": 5, "Ga 4s": 1, "the rest": 8}, "states_at_the_fermi_level_per_eV_per_atom_of_its_element": {"Sr 4d": 0.45, "Pd 4d": 0.21, "In 5s": 0.08, "In 5p": 0.56, "Ga 4s": 0.05, "Ga 4p": 0.6}}, "ground_state": {"method": "r²SCAN", "program": "our DFT code", "energy_above_hull_meV_per_atom": 63, "magnetic_order": "none"}, "notes_on_the_results": {"notes": ["Within 1.5 eV of the Fermi level the density of states, per eV and atom and averaged over about 0.1 eV, is highest (0.52) at +0.60 eV. Within 1.5 eV of the Fermi level it is lowest (0.26) at −1.00 eV."]}, "run_times": {"this_property": ["Our DFT code, r²SCAN single point with density of states, 2 runs (10 atoms, 256 k-points, 1,372-point k-mesh for the density of states): 36 to 44 s each on 16 vCPUs (AMD EPYC).", "Of these, the runs added for the analysis of the shells (methods run: r²SCAN) used 9.6 vCPU-minutes.", "Of these, the runs added for the analysis of the Fermi level (methods run: r²SCAN) used 12 vCPU-minutes.", "A calculation may also rest on runs that weren't added for it."]}}